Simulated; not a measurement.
{"formula": "C17H13BrN4O2S", "space_group": "P-1", "property": "orbital make-up of the electronic states", "method": {"name": "r²SCAN+rVV10, with Löwdin's projections of the states", "program": "our DFT code", "known_error": "In our tests on 61 crystals, our DFT code and VASP agreed within 0.05 eV on a centre and 1 point on a share nine times in ten, but another choice of orbitals often changes a share by 10 to 60% of itself, and typically moves a centre by 0.1 eV, or by 0.3 for an early metal's d and 0.7 for a metal's p."}, "notes": ["Our DFT code projects the states on free atoms' orbitals, made orthogonal by Löwdin's method, and our own script averages over energy, so counts and shares are approximate.", "A shell's centre is the mean energy of the middle 80% of its filled states, over all its element's atoms, and its marks are the means around their 10% and 90% points. Its count includes its share of the bonds, so a formally empty shell has one too.", "Energies are from the valence-band top, and states are counted down to −12 eV. A shell may have gaps between its marks, so its centre is a mean and needn't be a level. Weight in a distant band can pull a mark far out, and the centre too.", "The shares of the highest filled and the lowest empty state are means over any states that are degenerate with them. Those within 0.3 eV can differ, since a flatter band nearby can outweigh that state.", "The rest of the states lies in shells that aren't named, such as most elements' outer s, or in no orbital, as between the atoms.", "These states are calculated without spin–orbit coupling, which would split Br 4p.", "The remaining notes are on the crystal's structure and ground state.", "In a crystal of molecules, the gap in r²SCAN+rVV10 was typically 35 to 45% narrower than by G₀W₀ in our tests."], "caution": "Some of these results are doubtful; see the notes after them.", "structure": {"cell": {"a": 3.855, "b": 13.593, "c": 16.243, "alpha": 113.94, "beta": 93.94, "gamma": 93.99}, "sites": [["C", "2i", 0.0088, 0.0156, 0.3078], ["C", "2i", 0.0745, 0.802, 0.5919], ["C", "2i", 0.0854, 0.1814, 0.4805], ["C", "2i", 0.1141, 0.8859, 0.6787], ["C", "2i", 0.1713, 0, 0.38], ["C", "2i", 0.188, 0.3058, 0.0587], ["C", "2i", 0.203, 0.6954, 0.5707], ["C", "2i", 0.2103, 0.0834, 0.4664], ["C", "2i", 0.2402, 0.3356, 0.9878], ["C", "2i", 0.2703, 0.2046, 0.0499], ["C", "2i", 0.3663, 0.5233, 0.6914], ["C", "2i", 0.3744, 0.2662, 0.9097], ["C", "2i", 0.4052, 0.1337, 0.9735], ["C", "2i", 0.4198, 0.5637, 0.6191], ["C", "2i", 0.4294, 0.2957, 0.8346], ["C", "2i", 0.4584, 0.165, 0.9038], ["C", "2i", 0.4739, 0.3696, 0.7255], ["H", "2i", 0.0269, 0.0505, 0.759], ["H", "2i", 0.0805, 0.3593, 0.1185], ["H", "2i", 0.1067, 0.2456, 0.5479], ["H", "2i", 0.1728, 0.4144, 0.9939], ["H", "2i", 0.2546, 0.877, 0.7351], ["H", "2i", 0.2515, 0.7127, 0.7041], ["H", "2i", 0.2626, 0.9223, 0.368], ["H", "2i", 0.2875, 0.5035, 0.5549], ["H", "2i", 0.3341, 0.0725, 0.5235], ["H", "2i", 0.3016, 0.4323, 0.3899], ["H", "2i", 0.4072, 0.6119, 0.3886], ["H", "2i", 0.4328, 0.8885, 0.1559], ["H", "2i", 0.4695, 0.0552, 0.9678], ["O", "2i", 0.2296, 0.5725, 0.7601], ["O", "2i", 0.2287, 0.6313, 0.4914], ["N", "2i", 0.2866, 0.6662, 0.6391], ["N", "2i", 0.4175, 0.7267, 0.3011], ["N", "2i", 0.4431, 0.7679, 0.2386], ["N", "2i", 0.4852, 0.4248, 0.6715], ["S", "2i", 0.3282, 0.4177, 0.8318], ["Br", "2i", 0.1867, 0.1594, 0.1441]], "relaxed_in": "r²SCAN+rVV10", "starting_structure": "a measured one from the Crystallography Open Database"}, "values": {"filled_shells": {"C 2p": {"electrons_per_atom": 2.7, "centre_eV": -5.08, "lower_mark_eV": -9.7, "upper_mark_eV": -1.1}, "H 1s": {"electrons_per_atom": 0.7, "centre_eV": -6.17, "lower_mark_eV": -10.2, "upper_mark_eV": -3.0}, "O 2p": {"electrons_per_atom": 4.7, "centre_eV": -3.56, "lower_mark_eV": -7.3, "upper_mark_eV": -1.2}, "N 2p": {"electrons_per_atom": 3.6, "centre_eV": -5.12, "lower_mark_eV": -10.5, "upper_mark_eV": -0.9}, "S 3p": {"electrons_per_atom": 3.8, "centre_eV": -3.84, "lower_mark_eV": -7.8, "upper_mark_eV": -1.5}, "Br 4p": {"electrons_per_atom": 5.0, "centre_eV": -2.69, "lower_mark_eV": -5.8, "upper_mark_eV": -1.3}}, "shares_within_0.3_eV_of_the_valence_band_top_percent": {"C 2p": 53, "N 2p": 32, "Br 4p": 9, "O 2p": 4, "the rest": 1}, "shares_within_0.3_eV_of_the_conduction_band_bottom_percent": {"C 2p": 67, "N 2p": 12, "S 3p": 11, "O 2p": 4, "Br 4p": 1, "H 1s": 1, "the rest": 4}, "shares_of_the_highest_filled_state_percent": {"C 2p": 54, "N 2p": 30, "Br 4p": 11, "O 2p": 3, "the rest": 1}, "shares_of_the_lowest_empty_state_percent": {"C 2p": 67, "N 2p": 12, "S 3p": 11, "O 2p": 4, "Br 4p": 2, "H 1s": 1, "the rest": 4}}, "ground_state": {"method": "r²SCAN+rVV10", "program": "our DFT code", "energy_above_hull_meV_per_atom": 257, "magnetic_order": "none"}, "notes_on_the_results": {"notes": ["What a shell has below the lowest energy that is counted, as in the 2s bands of N, O and F, is left out, so its count can be short. That limit may run through a band here, so the marks and centres of H 1s and N 2p may depend on it.", "The remaining notes are on the crystal's structure and ground state.", "Its volume ends 5% smaller than in the measured structure from which it began. The calculation leaves out thermal and zero-point expansion."]}, "run_times": {"this_property": ["Our DFT code, r²SCAN+rVV10 single point with density of states (76 atoms, 63 k-points, 300-point k-mesh for the density of states): 4.5 min on 16 vCPUs (AMD EPYC)."]}}